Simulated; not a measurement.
{"material": "amorphous SiO₂/largely crystalline HfO₂ with an oxide layer of 75% Ta and 25% Cs", "family": "dipole layers between amorphous silica and largely crystalline hafnia", "design": {"dopant": "Ta", "codopant": "Cs", "share": 25}, "added_cations_1e14_per_cm2": {"Cs": 1.81, "Ta": 5.44}, "method": "Learned potentials made this structure. NEP89 quenched the two films, and PET-MAD relaxed them, and then, with every mass set to 25 u, melted the middle of the stack at 5000 K, held it at 3200 K for 4.5 ps, cooled it to 1400 K in 9 ps and then to 100 K, and relaxed it. r²SCAN at 500 eV (PAW, Γ point, dipole correction) then relaxed it for up to 12 steps, towards 0.12 eV/Å. Atoms tagged 0 stayed where the potentials put them, and those tagged 2 moved as one body. The undoped stacks' and crystalline oxides' values were calculated beforehand in the DFT code, with the same PAW files. A threshold shift is the vacuum step of a blank, which is the same stack with a layer of HfO₂, less this stack's.", "check_against_measurements": "This method missed its check: for six elements, differences between mean shifts were 0.32 V off, where 0.25 was allowed and predicting no change gives 0.44. That supports a large change's direction, and not its size. The other quantities are unchecked. No measured shift was compared for Cs.", "limits": "There is no silicon channel, gate metal or fixed charge, and the layer was put at the interface by hand. The potentials have no explicit long-range electrostatics. PET-MAD's energies favour large dipoles more than r²SCAN's do, so it probably exaggerates differences between layers. The slab's free faces can set its gap. The melt's height is fixed by an assumed volume for each oxide, which the added thickness mostly repeats.", "note": "This is one small glass. Its step scatters from glass to glass by 0.6 to 1.2 V, depending on the layer, so only the mean of many is a prediction. A state's shares are as the DFT code divides it among the atoms, and another division would give other shares.", "zero_of_the_shifts": "The blank only adds HfO₂ to HfO₂, which should shift nothing, yet its vacuum step lies 0.26 ± 0.05 V from that of the stack with no layer, for an unknown cause. So the zero of these shifts is unsure by about that much, and those from the blank were mostly more negative than the measured ones.", "threshold_shift_of_all_cells_V": {"mean": -0.837, "standard_error": 0.093, "cells": 128, "mean_from_the_stack_with_no_layer": -0.572}, "r2SCAN": {"vacuum_step_hafnia_less_silica_eV": 0.397, "slab_gap_eV": 3.719, "highest_filled_state_shares": {"O": 0.94, "Si": 0.0, "Hf": 0.05, "Cs": 0.0, "Ta": 0.01}, "lowest_empty_state_shares": {"O": 0.69, "Si": 0.25, "Hf": 0.01, "Cs": 0.01, "Ta": 0.05}, "threshold_shift_V": -1.452, "largest_force_left_eV_per_angstrom": 0.054, "dopants": {"Cs": {"effective_coordination_number": 7.21, "oxygen_bond_angstrom": 3.15, "share_of_its_oxygens_on_Si": 0.2, "share_of_its_oxygens_on_Hf": 0.4}, "Ta": {"effective_coordination_number": 4.66, "oxygen_bond_angstrom": 1.914, "share_of_its_oxygens_on_Si": 0.0, "share_of_its_oxygens_on_Hf": 0.61}}, "Si_O_Si_bridges": 48, "oxygens_on_one_Si": 0, "O_O_bonds": 0}, "structure_from_the_learned_potentials": {"cell_angstrom": [10.5, 10.5, 30.0], "elements": "O Si O O O Si Si Si Si O O Si O O Si O O Si O O O Si O O O O O Si Si Si O O O O O Si O Si O Si O O O Si Si O O O Si Si O O Si O Si O O O O O O Si O O Si O O O O O O Si Hf O O Hf O Hf O Hf O O Hf O Hf O O O O O Hf Hf Hf O O Hf O O O Hf O Hf O Hf O O O O Hf Hf Hf Hf O Hf O O O Hf O O O O O Hf O Hf O O O O Hf O O O O Hf O O O O O Hf O O O O O Cs O Ta O Ta O O Ta O Ta O Ta O O O O O O O Ta Cs", "tags": "000101101000011110101101111000110100010111000001100111101000011001010111222211211122221111112221221122221111221112222112212122111112211121222211111111111111111111111111", "positions_angstrom": [[9.705, 2.914, 5.278], [5.353, 4.503, 6.689], [2.316, 9.972, 5.803], [6.164, 3.708, 10.588], [0.91, 6.389, 7.619], [9.258, 6.277, 11.8], [5.28, 10.445, 11.689], [0.956, 6.766, 6.02], [1.644, 7.051, 11.639], [6.154, 0.969, 7.885], [7.594, 1.298, 5.716], [10.492, 2.656, 8.429], [0.578, 3.699, 7.333], [7.671, 8.643, 10.271], [4.971, 2.659, 10.885], [1.537, 7.248, 10.035], [2.213, 10.09, 10.179], [9.18, 1.547, 6.055], [5.292, 10.078, 10.099], [6.654, 5.392, 6.31], [1.127, 3.636, 11.666], [2.316, 9.911, 11.787], [1.204, 1.643, 8.806], [1.016, 0.183, 12.424], [8.145, 7.316, 12.48], [5.632, 1.526, 11.845], [9.208, 4.666, 12.003], [7.882, 5.614, 7.315], [3.874, 9.891, 6.34], [2.011, 6.292, 8.804], [0.195, 6.807, 12.315], [6.439, 6.279, 9.979], [5.508, 2.968, 6.172], [2.611, 5.792, 11.961], [10.183, 0.298, 5.705], [0.75, 9.684, 6.268], [4.953, 0.424, 5.637], [7.758, 7.185, 9.576], [9.308, 1.839, 7.653], [2.441, 4.396, 11.122], [10.169, 0.057, 10.167], [3.721, 3.491, 11.478], [0.666, 5.363, 5.196], [6.073, 1.426, 6.319], [3.725, 6.947, 6.502], [9.153, 5.271, 6.471], [5.13, 4.514, 8.31], [2.262, 4.838, 9.548], [10.046, 3.415, 11.37], [10.303, 4.247, 6.012], [4.221, 5.457, 6.044], [9.896, 3.347, 9.76], [0.999, 0.088, 9.214], [8.939, 9.887, 12.337], [6.32, 4.752, 9.392], [3.804, 10.355, 7.904], [9.606, 1.972, 11.988], [2.442, 7.147, 5.566], [4.506, 8.368, 6.265], [0.769, 9.697, 7.902], [0.193, 8.203, 5.803], [7.783, 8.832, 11.891], [6.343, 9.42, 12.404], [7.91, 7.113, 7.966], [4.909, 0.551, 8.853], [2.235, 8.38, 12.299], [7.689, 4.542, 8.536], [4.393, 1.924, 9.556], [3.37, 6.848, 8.098], [3.778, 10.349, 12.301], [9.099, 6.511, 10.206], [10.035, 0.43, 11.737], [0.831, 6.584, 24.365], [0.822, 2.581, 22.797], [0.83, 5.107, 22.981], [4.329, 1.33, 24.378], [9.412, 1.069, 21.035], [1.015, 7.803, 20.523], [2.58, 5.433, 24.797], [9.633, 10.323, 19.458], [0.694, 3.74, 15.838], [5.213, 8.649, 16.102], [6.078, 3.993, 23.271], [6.08, 0.181, 24.804], [0.827, 1.326, 24.377], [7.826, 10.36, 22.983], [6.275, 1.454, 20.584], [2.604, 8.968, 21.112], [2.529, 3.45, 21.129], [3.42, 2.163, 17.157], [5.75, 10.395, 19.462], [4.542, 2.741, 20.649], [7.829, 6.582, 24.368], [4.325, 7.83, 22.79], [0.829, 10.362, 22.976], [6.698, 5.65, 18.631], [2.577, 2.623, 24.752], [7.824, 2.583, 22.792], [2.745, 7.188, 15.946], [9.658, 6.583, 17.981], [6.081, 7.873, 24.745], [7.828, 1.331, 24.376], [4.33, 10.358, 22.988], [2.579, 3.991, 23.276], [5.954, 6.675, 20.28], [5.889, 9.101, 21.18], [2.831, 7.245, 18.932], [2.686, 6.279, 21.14], [6.078, 9.244, 23.273], [9.578, 9.247, 23.262], [4.159, 7.664, 20.625], [4.134, 4.002, 17.027], [8.377, 6.498, 19.682], [4.329, 6.577, 24.372], [2.572, 7.876, 24.742], [9.571, 2.627, 24.753], [7.824, 7.832, 22.783], [0.561, 2.29, 20.742], [0.834, 1.234, 17.122], [9.58, 5.438, 24.795], [4.328, 5.106, 22.982], [8.795, 2.482, 16.02], [9.579, 7.878, 24.732], [2.218, 4.968, 19.663], [4.325, 2.579, 22.792], [2.577, 9.244, 23.268], [4.174, 4.096, 19.162], [7.204, 3.687, 13.782], [7.261, 3.82, 18.957], [7.725, 9.54, 19.39], [7.634, 7.968, 20.708], [9.58, 0.183, 24.793], [6.079, 5.431, 24.796], [0.509, 6.06, 19.646], [1.138, 0.557, 19.683], [7.876, 2.756, 20.514], [2.574, 0.181, 24.796], [6.127, 3.842, 21.234], [7.828, 5.11, 22.98], [0.831, 7.832, 22.779], [6.076, 2.624, 24.746], [9.577, 3.995, 23.276], [1.112, 3.18, 19.005], [9.611, 3.694, 21.124], [4.921, 6.131, 17.473], [2.866, 9.716, 17.407], [3.929, 1.055, 19.558], [0.496, 9.349, 15.297], [9.648, 8.82, 21.113], [1.636, 5.351, 15.931], [8.152, 9.397, 16.116], [7.108, 2.705, 15.226], [9.163, 1.767, 18.695], [5.971, 3.688, 16.342], [10.156, 2.865, 17.352], [0.188, 6.567, 16.212], [2.424, 0.85, 18.105], [9.694, 4.562, 17.873], [6.506, 10.034, 16.094], [4.821, 8.711, 18.888], [7.814, 6.481, 17.249], [3.316, 4.637, 15.275], [6.24, 0.528, 17.628], [2.31, 5.02, 17.604], [6.438, 0.946, 14.785], [0.007, 8.514, 18.768], [3.846, 7.793, 17.314], [5.573, 6.217, 14.101]]}, "structure_after_r2SCAN": {"cell_angstrom": [10.5, 10.5, 30.0], "elements": "O Si O O O Si Si Si Si O O Si O O Si O O Si O O O Si O O O O O Si Si Si O O O O O Si O Si O Si O O O Si Si O O O Si Si O O Si O Si O O O O O O Si O O Si O O O O O O Si Hf O O Hf O Hf O Hf O O Hf O Hf O O O O O Hf Hf Hf O O Hf O O O Hf O Hf O Hf O O O O Hf Hf Hf Hf O Hf O O O Hf O O O O O Hf O Hf O O O O Hf O O O O Hf O O O O O Hf O O O O O Cs O Ta O Ta O O Ta O Ta O Ta O O O O O O O Ta Cs", "tags": "000101101000011110101101111000110100010111000001100111101000011001010111222211211122221111112221221122221111221112222112212122111112211121222211111111111111111111111111", "positions_angstrom": [[9.705, 2.914, 5.278], [5.353, 4.503, 6.689], [2.316, 9.972, 5.803], [6.154, 3.698, 10.581], [0.91, 6.389, 7.619], [9.223, 6.255, 11.805], [5.243, 10.429, 11.686], [0.956, 6.766, 6.02], [1.627, 7.033, 11.641], [6.154, 0.969, 7.885], [7.594, 1.298, 5.716], [10.492, 2.656, 8.429], [0.578, 3.699, 7.333], [7.658, 8.635, 10.267], [4.961, 2.652, 10.886], [1.517, 7.239, 10.031], [2.186, 10.084, 10.188], [9.18, 1.547, 6.055], [5.268, 10.062, 10.087], [6.654, 5.392, 6.31], [1.092, 3.654, 11.648], [2.274, 9.902, 11.804], [1.204, 1.643, 8.806], [0.969, 0.17, 12.423], [8.126, 7.309, 12.479], [5.623, 1.499, 11.807], [9.147, 4.64, 12.014], [7.882, 5.614, 7.315], [3.874, 9.891, 6.34], [2.011, 6.292, 8.804], [0.175, 6.749, 12.305], [6.424, 6.277, 9.961], [5.508, 2.968, 6.172], [2.61, 5.787, 11.934], [10.183, 0.298, 5.705], [0.75, 9.684, 6.268], [4.953, 0.424, 5.637], [7.748, 7.18, 9.578], [9.308, 1.839, 7.653], [2.427, 4.39, 11.116], [10.14, 0.062, 10.152], [3.691, 3.463, 11.455], [0.666, 5.363, 5.196], [6.073, 1.426, 6.319], [3.725, 6.947, 6.502], [9.153, 5.271, 6.471], [5.13, 4.514, 8.31], [2.255, 4.832, 9.532], [10.015, 3.409, 11.366], [10.303, 4.247, 6.012], [4.221, 5.457, 6.044], [9.882, 3.352, 9.747], [0.983, 0.087, 9.225], [8.887, 9.891, 12.314], [6.317, 4.745, 9.396], [3.804, 10.355, 7.904], [9.574, 1.966, 11.966], [2.442, 7.147, 5.566], [4.506, 8.368, 6.265], [0.769, 9.697, 7.902], [0.193, 8.203, 5.803], [7.741, 8.816, 11.892], [6.296, 9.389, 12.383], [7.91, 7.113, 7.966], [4.909, 0.551, 8.853], [2.189, 8.37, 12.296], [7.689, 4.542, 8.536], [4.394, 1.926, 9.539], [3.37, 6.848, 8.098], [3.741, 10.344, 12.29], [9.076, 6.485, 10.209], [10.002, 0.423, 11.73], [-0.082, 6.341, 24.294], [-0.091, 2.338, 22.726], [-0.082, 4.864, 22.91], [3.416, 1.087, 24.306], [8.545, 0.805, 21.027], [0.109, 7.536, 20.494], [1.667, 5.19, 24.726], [8.754, 10.081, 19.45], [-0.22, 3.515, 15.794], [4.207, 8.501, 15.972], [5.165, 3.75, 23.2], [5.168, -0.062, 24.732], [-0.086, 1.084, 24.306], [6.914, 10.117, 22.912], [5.378, 1.214, 20.483], [1.681, 8.73, 21.023], [1.626, 3.216, 21.037], [2.529, 1.938, 17.048], [4.895, 10.154, 19.359], [3.642, 2.501, 20.569], [6.916, 6.34, 24.297], [3.412, 7.587, 22.718], [-0.084, 10.119, 22.904], [5.789, 5.405, 18.596], [1.664, 2.38, 24.68], [6.911, 2.34, 22.72], [1.798, 6.973, 15.906], [8.767, 6.343, 17.943], [5.168, 7.63, 24.674], [6.915, 1.088, 24.304], [3.417, 10.115, 22.917], [1.666, 3.748, 23.204], [5.036, 6.449, 20.212], [4.986, 8.876, 21.088], [1.973, 6.961, 18.858], [1.772, 6.053, 21.07], [5.165, 9.002, 23.202], [8.665, 9.004, 23.19], [3.253, 7.447, 20.561], [3.236, 3.779, 16.91], [7.467, 6.245, 19.629], [3.416, 6.334, 24.301], [1.659, 7.633, 24.671], [8.658, 2.384, 24.682], [6.911, 7.59, 22.711], [-0.348, 2.071, 20.669], [-0.064, 0.988, 17.054], [8.667, 5.195, 24.724], [3.415, 4.864, 22.911], [7.884, 2.151, 16.044], [8.666, 7.635, 24.661], [1.346, 4.741, 19.575], [3.412, 2.336, 22.721], [1.664, 9.001, 23.196], [3.296, 3.865, 19.061], [6.532, 3.469, 13.769], [6.367, 3.58, 18.888], [6.848, 9.29, 19.316], [6.724, 7.726, 20.645], [8.667, -0.06, 24.722], [5.166, 5.188, 24.725], [-0.374, 5.813, 19.56], [0.261, 0.34, 19.615], [6.973, 2.518, 20.455], [1.661, -0.062, 24.725], [5.213, 3.603, 21.149], [6.915, 4.867, 22.909], [-0.082, 7.589, 22.708], [5.163, 2.381, 24.675], [8.664, 3.752, 23.205], [0.233, 2.945, 18.904], [8.706, 3.457, 21.043], [4.041, 5.925, 17.36], [1.94, 9.488, 17.36], [3.057, 0.831, 19.447], [-0.365, 9.135, 15.282], [8.74, 8.57, 21.048], [0.743, 5.13, 15.845], [7.116, 9.056, 15.694], [6.255, 2.479, 15.191], [8.315, 1.562, 18.722], [5.105, 3.505, 16.257], [9.286, 2.643, 17.327], [-0.743, 6.315, 16.15], [1.53, 0.633, 18.043], [8.769, 4.33, 17.812], [5.542, 9.83, 15.915], [3.917, 8.493, 18.8], [6.908, 6.245, 17.199], [2.409, 4.425, 15.171], [5.453, 0.25, 17.516], [1.419, 4.78, 17.512], [5.456, 0.798, 14.666], [-0.894, 8.266, 18.715], [2.942, 7.558, 17.246], [5.629, 6.197, 14.515]]}, "run_times": ["melt and quench of 2 cells with the learned potential PET-MAD, 64 runs (168 atoms): 2,110 to 6,771 s each on 4 vCPUs (AMD EPYC, Intel Xeon).", "r²SCAN relaxation, 128 runs (168 atoms): 144 to 1,174 s each on 16 vCPUs (AMD EPYC, Intel Xeon).", "HSE06 single point, 4 runs (168 atoms): 467 to 1,101 s each on 16 vCPUs (AMD EPYC)."]}